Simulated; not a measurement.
{"formula": "K5Li2NdF10", "space_group": "Pnma", "property": "orbital make-up of the electronic states", "method": {"name": "r²SCAN, with Löwdin's projections of the states", "program": "our DFT code", "known_error": "In our tests on 61 crystals, our DFT code and VASP agreed within 0.05 eV on a centre and 1 point on a share nine times in ten, but another choice of orbitals often changes a share by 10 to 60% of itself, and typically moves a centre by 0.1 eV, or by 0.3 for an early metal's d and 0.7 for a metal's p."}, "notes": ["Our DFT code projects the states on free atoms' orbitals, made orthogonal by Löwdin's method, and our own script averages over energy, so counts and shares are approximate.", "A shell's centre is the mean energy of the middle 80% of its filled states, over all its element's atoms, and its marks are the means around their 10% and 90% points. Its count includes its share of the bonds, so a formally empty shell has one too.", "What a shell has below the lowest energy that is counted, as in the 2s bands of N, O and F, is left out, so its count can be short.", "Energies are from the valence-band top, and states are counted down to −12 eV, or −17 for K 3p. A shell may have gaps between its marks, so its centre is a mean and needn't be a level. Weight in a distant band can pull a mark far out, and the centre too.", "The shares of the highest filled and the lowest empty state are means over any states that are degenerate with them. Those within 0.3 eV can differ, since a flatter band nearby can outweigh that state.", "The d shell of Nd is wide enough to take in part of the neighbours' states, so its weight in the filled states can be too high.", "The remaining notes are on the crystal's structure and ground state.", "Nd is calculated as trivalent, with its 4f electrons held in the core, so their moment and levels are left out. Its PAW file is pslibrary's, regenerated with an added f projector that was set by agreement with VASP.", "The gap in r²SCAN is usually too narrow, but the 4f levels that are left out, above all Pr's and Tb's, can really lie inside a wide gap, and make the real one narrower still."], "caution": "Some of these results are doubtful; see the notes after them.", "structure": {"cell": {"a": 20.467, "b": 7.755, "c": 6.868}, "sites": [["K", "4c", 0.139, 0.25, 0.0611], ["K", "8d", 0.0433, 0.5214, 0.7472], ["K", "8d", 0.217, 0.0263, 0.5733], ["Li", "4c", 0.0777, 0.25, 0.4697], ["Li", "4c", 0.326, 0.25, 0.34], ["Nd", "4c", 0.3927, 0.25, 0.7602], ["F", "4c", 0.1263, 0.25, 0.687], ["F", "4c", 0.2397, 0.25, 0.2911], ["F", "4c", 0.2795, 0.25, 0.8082], ["F", "4c", 0.3686, 0.25, 0.106], ["F", "4c", 0.4819, 0.25, 0.5406], ["F", "4c", 0.4914, 0.25, 0.9538], ["F", "8d", 0.09, 0.0418, 0.3435], ["F", "8d", 0.148, 0.5744, 0.9945]], "relaxed_in": "r²SCAN", "starting_structure": "a measured one from the Crystallography Open Database"}, "values": {"filled_shells": {"K 3p": {"electrons_per_atom": 6.0, "centre_eV": -9.67, "lower_mark_eV": -9.8, "upper_mark_eV": -9.4}, "Nd 5d": {"electrons_per_atom": 1.0, "centre_eV": -1.79, "lower_mark_eV": -2.2, "upper_mark_eV": -1.2}, "F 2p": {"electrons_per_atom": 5.8, "centre_eV": -0.89, "lower_mark_eV": -1.8, "upper_mark_eV": -0.2}}, "shares_within_0.3_eV_of_the_valence_band_top_percent": {"F 2p": 98, "the rest": 2}, "shares_within_0.3_eV_of_the_conduction_band_bottom_percent": {"Nd 5d": 3, "F 2p": 1, "the rest": 96}, "shares_of_the_highest_filled_state_percent": {"F 2p": 99, "the rest": 1}, "shares_of_the_lowest_empty_state_percent": {"Nd 5d": 2, "the rest": 98}}, "ground_state": {"method": "r²SCAN", "program": "our DFT code", "energy_above_hull_meV_per_atom": 0, "magnetic_order_without_4f_moments": "none"}, "notes_on_the_results": {"notes": ["The highest energy at which K 3p holds most of the states is −9.32 eV, and the next band begins 7.05 eV above that.", "The rest of the states lies in shells that aren't named, such as most elements' outer s, or in no orbital, as between the atoms. At the conduction-band bottom it is so large that the named shells are a poor description. Most metals' empty p shells aren't projected on, so their neighbours' counts and shares take in part of that weight."]}, "run_times": {"this_property": ["Our DFT code, r²SCAN single point with density of states (72 atoms, 48 k-points, 168-point k-mesh for the density of states): 4.5 min on 16 vCPUs (Intel Xeon)."]}}